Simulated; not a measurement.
{"formula": "Sc2Au2Ga", "space_group": "P4/mbm", "property": "orbital make-up of the electronic states", "method": {"name": "r²SCAN, with Löwdin's projections of the states", "program": "our DFT code", "known_error": "In our tests on 61 crystals, our DFT code and VASP agreed within 0.05 eV on a centre and 1 point on a share nine times in ten, but another choice of orbitals often changes a share by 10 to 60% of itself, and typically moves a centre by 0.1 eV, or by 0.3 for an early metal's d and 0.7 for a metal's p."}, "notes": ["Our DFT code projects the states on free atoms' orbitals, made orthogonal by Löwdin's method, and our own script averages over energy, so counts and shares are approximate.", "A shell's centre is the mean energy of the middle 80% of its filled states, over all its element's atoms, and its marks are the means around their 10% and 90% points. Its count includes its share of the bonds, so a formally empty shell has one too.", "Energies are from the Fermi level, and states are counted down to −12 eV, or −17 for Sc 3d, Ga 4s and Ga 4p. A shell may have gaps between its marks, so its centre is a mean and needn't be a level. Weight in a distant band can pull a mark far out, and the centre too.", "Densities of states are of both spins, and are converged to about 5%, except beside narrow peaks and in dips. Those at the Fermi level are averaged over about 0.1 eV, so beside a steep edge they take in its tail.", "The rest of the states lies in shells that aren't named, such as most elements' outer s, or in no orbital, as between the atoms. Most metals' empty p shells aren't projected on, so their neighbours' counts and shares take in part of that weight.", "The d shell of Sc is wide enough to take in part of the neighbours' states, so its weight in the filled states and at the Fermi level can be too high.", "These states are calculated without spin–orbit coupling, which would split Au 5d."], "values": {"filled_shells": {"Sc 3d": {"electrons_per_atom": 1.9, "centre_eV": -2.4, "lower_mark_eV": -6.2, "upper_mark_eV": -0.2}, "Au 5d": {"electrons_per_atom": 9.5, "centre_eV": -5.42, "lower_mark_eV": -6.4, "upper_mark_eV": -4.3}, "Ga 4s": {"electrons_per_atom": 1.4, "centre_eV": -6.14, "lower_mark_eV": -8.3, "upper_mark_eV": -2.4}, "Ga 4p": {"electrons_per_atom": 2.6, "centre_eV": -2.57, "lower_mark_eV": -6.2, "upper_mark_eV": -0.5}}, "states_at_the_fermi_level_per_eV_per_atom": 0.56, "mean_states_per_eV_per_atom_in_ranges_from_the_fermi_level": {"−1.5 to 0 eV": 0.55, "−0.3 to 0 eV": 0.63, "0 to 0.3 eV": 0.47, "0 to 1.5 eV": 0.63}, "shares_at_the_fermi_level_percent": {"Sc 3d": 59, "Ga 4p": 14, "Au 5d": 5, "Ga 4s": 1, "the rest": 21}, "states_at_the_fermi_level_per_eV_per_atom_of_its_element": {"Sc 3d": 0.82, "Au 5d": 0.069, "Ga 4s": 0.034, "Ga 4p": 0.4}}, "structure": {"cell": {"a": 7.451, "c": 3.493}, "sites": [["Sc", "4g", 0.1675, 0.6675, 0], ["Au", "4h", 0.3668, 0.8668, 0.5], ["Ga", "2b", 0, 0, 0.5]], "relaxed_in": "r²SCAN", "starting_structure": "a calculated one from the Alexandria database"}, "ground_state": {"method": "r²SCAN", "program": "our DFT code", "energy_above_hull_meV_per_atom": 86, "magnetic_order": "none"}, "notes_on_the_results": {"notes": ["Within 1.5 eV of the Fermi level the density of states, per eV and atom and averaged over about 0.1 eV, is highest (1.04) at +1.30 eV. Within 1.5 eV of the Fermi level it is lowest (0.30) at the lower end of that range."]}, "run_times": {"this_property": ["Our DFT code, r²SCAN single point with density of states (10 atoms, 250 k-points, 1,539-point k-mesh for the density of states): 16 s on 16 vCPUs (AMD EPYC)."]}}